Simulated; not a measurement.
{"material": "amorphous La₀.₈Zr₀.₂O₀.₉₇N₀.₄₂ on GaN", "family": "amorphous insulators on GaN and silicon carbide", "design": {"channel": "GaN", "host": "La", "guest": "Zr", "share": 0.2, "nitrogen": 0.3}, "what": "one periodic stack of amorphous La₀.₈Zr₀.₂O₀.₉₇N₀.₄₂ and GaN(0001), with two interfaces", "formula": "Ga120La33Zr8H18N139O46", "method": "Quenched from the melt with the learned potential PET-MAD, and partly relaxed in r²SCAN with the channel's inner planes held. The barriers use this stack's line-up, HSE06 edges for the channel, and dielectric-dependent PBE0 edges for the vibrating glass. The channel is two mirrored halves, whose backs are capped with hydrogen and face each other across a gap.", "check_against_measurements": {"summary": "Barriers for holes were compared with 18 photoemission values from three groups, mostly of simple oxides on GaN. A change of insulator within one group's values was 0.63 eV off, against 1.03 eV for predicting no change, but among the metal oxides alone it was hardly better than predicting no change. Barriers for electrons failed the same check (1.6 eV off, no better than no change), and oxynitrides, the interface's own dipole and the other properties are unchecked.", "properties": {"barrier for holes": {"bar": "missed, with an error in a change of 0.63 eV, where 0.5 was allowed and predicting no change gives 1.03", "least_change_taken_as_resolved": "0.65 eV"}}, "failed": {"barrier for electrons": "an error in a change of 1.63 eV, against a bar of 0.50 and 1.60 for predicting no change"}}, "known_limit": "Against 12 measured cases on GaN and SiC, ten of this method's conduction edges were within about 0.8 eV, as often high as low. MgO's was about 3 eV too low, and that of an oxide of Al and Ti 1.5 eV too high. So a change in the barrier for electrons between insulators was no better than predicting none.", "caveats": ["By our own rule, a cell is partly crystallised if its cations' strongest Bragg peak is over half a perfect crystal's. Glassy ones have 0.15 to 0.4 of it, and some lie between.", "The hybrid's gaps of these glasses can miss those of real films by about 2 eV either way. Silica's is 9.9 eV against a measured 8.9 (Afanas'ev and Stesmans, 2000), and MgO's barriers on GaN are 2.3 eV for holes and 0.1 for electrons, against a measured 1.2 and 2.8 (Supardan and colleagues, 2019)."], "against_photoemission": "This very pair wasn't compared. In the check's La₂O₃ on GaN, the barrier for holes is 0.97 eV below one group's measured value. Nitrogen moves the valence edge, and this design may miss by another amount.", "quench_ps": 13.8, "partly_crystallised": false, "strongest_bragg_peak_of_the_cations": 0.362, "barriers_ev": {"electrons": 0.996, "holes": -0.808}, "r2scan_gap_at_one_k_point_ev": 1.28, "largest_force_left_ev_angstrom": 0.137, "structure_from_learned_potential": {"lattice_angstrom": [[9.567, 5.524, 0.0], [-9.567, 5.524, 0.0], [0.0, 0.0, 48.744]], "sites_fractional": [["Ga", 0.985, 0.491, 0.578], ["Ga", 0.1576, 0.8412, 0.5773], ["Ga", 0.0186, 0.9893, 0.5762], ["Ga", 0.179, 0.3238, 0.5774], ["Ga", 0.3218, 0.6609, 0.5756], ["Ga", 0.3499, 0.1717, 0.5786], ["Ga", 0.5026, 0.5013, 0.5744], ["Ga", 0.6715, 0.8386, 0.5665], ["Ga", 0.5031, 0.9959, 0.5789], ["Ga", 0.6348, 0.3122, 0.5776], ["Ga", 0.8304, 0.6616, 0.5639], ["Ga", 0.855, 0.1638, 0.5791], ["N", 0.1544, 0.6664, 0.5648], ["N", 0.3374, 0.996, 0.5641], ["N", 0.1749, 0.1589, 0.5623], ["N", 0.3347, 0.501, 0.5626], ["N", 0.4977, 0.8285, 0.5629], ["N", 0.4957, 0.3379, 0.5594], ["N", 0.6663, 0.669, 0.5601], ["N", 0.8472, 0.9974, 0.5626], ["N", 0.6746, 0.1632, 0.5654], ["N", 0.8163, 0.4859, 0.5637], ["N", 0.9961, 0.8245, 0.5583], ["N", 0.0108, 0.3362, 0.5643], ["Ga", 0.1639, 0.6671, 0.5235], ["Ga", 0.3342, 0.0005, 0.5235], ["Ga", 0.1693, 0.167, 0.5227], ["Ga", 0.3326, 0.4992, 0.5226], ["Ga", 0.4965, 0.8332, 0.5217], ["Ga", 0.4991, 0.3329, 0.5211], ["Ga", 0.6637, 0.665, 0.5194], ["Ga", 0.8384, 0.0035, 0.5217], ["Ga", 0.668, 0.1658, 0.5241], ["Ga", 0.8314, 0.4938, 0.5217], ["Ga", 0.0028, 0.8358, 0.5195], ["Ga", 0.0024, 0.3338, 0.5237], ["N", 0.0, 0.5, 0.5092], ["N", 0.1667, 0.8333, 0.5092], ["N", 0.0, 0.0, 0.5092], ["N", 0.1667, 0.3333, 0.5092], ["N", 0.3333, 0.6667, 0.5092], ["N", 0.3333, 0.1667, 0.5092], ["N", 0.5, 0.5, 0.5092], ["N", 0.6667, 0.8333, 0.5092], ["N", 0.5, 0.0, 0.5092], ["N", 0.6667, 0.3333, 0.5092], ["N", 0.8333, 0.6667, 0.5092], ["N", 0.8333, 0.1667, 0.5092], ["Ga", 0.0, 0.5, 0.469], ["Ga", 0.1667, 0.8333, 0.469], ["Ga", 0.0, 0.0, 0.469], ["Ga", 0.1667, 0.3333, 0.469], ["Ga", 0.3333, 0.6667, 0.469], ["Ga", 0.3333, 0.1667, 0.469], ["Ga", 0.5, 0.5, 0.469], ["Ga", 0.6667, 0.8333, 0.469], ["Ga", 0.5, 0.0, 0.469], ["Ga", 0.6667, 0.3333, 0.469], ["Ga", 0.8333, 0.6667, 0.469], ["Ga", 0.8333, 0.1667, 0.469], ["N", 0.1667, 0.6667, 0.4559], ["N", 0.3333, 1.0, 0.4559], ["N", 0.1667, 0.1667, 0.4559], ["N", 0.3333, 0.5, 0.4559], ["N", 0.5, 0.8333, 0.4559], ["N", 0.5, 0.3333, 0.4559], ["N", 0.6667, 0.6667, 0.4559], ["N", 0.8333, 1.0, 0.4559], ["N", 0.6667, 0.1667, 0.4559], ["N", 0.8333, 0.5, 0.4559], ["N", 0.0, 0.8333, 0.4559], ["N", 1.0, 0.3333, 0.4559], ["Ga", 0.1667, 0.6667, 0.4158], ["Ga", 0.3333, 1.0, 0.4158], ["Ga", 0.1667, 0.1667, 0.4158], ["Ga", 0.3333, 0.5, 0.4158], ["Ga", 0.5, 0.8333, 0.4158], ["Ga", 0.5, 0.3333, 0.4158], ["Ga", 0.6667, 0.6667, 0.4158], ["Ga", 0.8333, 1.0, 0.4158], ["Ga", 0.6667, 0.1667, 0.4158], ["Ga", 0.8333, 0.5, 0.4158], ["Ga", 0.0, 0.8333, 0.4158], ["Ga", 1.0, 0.3333, 0.4158], ["N", 0.0, 0.5, 0.4026], ["N", 0.1667, 0.8333, 0.4026], ["N", 0.0, 0.0, 0.4026], ["N", 0.1667, 0.3333, 0.4026], ["N", 0.3333, 0.6667, 0.4026], ["N", 0.3333, 0.1667, 0.4026], ["N", 0.5, 0.5, 0.4026], ["N", 0.6667, 0.8333, 0.4026], ["N", 0.5, 0.0, 0.4026], ["N", 0.6667, 0.3333, 0.4026], ["N", 0.8333, 0.6667, 0.4026], ["N", 0.8333, 0.1667, 0.4026], ["Ga", 0.0, 0.5, 0.3625], ["Ga", 0.1667, 0.8333, 0.3625], ["Ga", 0.0, 0.0, 0.3625], ["Ga", 0.1667, 0.3333, 0.3625], ["Ga", 0.3333, 0.6667, 0.3625], ["Ga", 0.3333, 0.1667, 0.3625], ["Ga", 0.5, 0.5, 0.3625], ["Ga", 0.6667, 0.8333, 0.3625], ["Ga", 0.5, 0.0, 0.3625], ["Ga", 0.6667, 0.3333, 0.3625], ["Ga", 0.8333, 0.6667, 0.3625], ["Ga", 0.8333, 0.1667, 0.3625], ["N", 0.1667, 0.6667, 0.3494], ["N", 0.3333, 1.0, 0.3494], ["N", 0.1667, 0.1667, 0.3494], ["N", 0.3333, 0.5, 0.3494], ["N", 0.5, 0.8333, 0.3494], ["N", 0.5, 0.3333, 0.3494], ["N", 0.6667, 0.6667, 0.3494], ["N", 0.8333, 1.0, 0.3494], ["N", 0.6667, 0.1667, 0.3494], ["N", 0.8333, 0.5, 0.3494], ["N", 0.0, 0.8333, 0.3494], ["N", 1.0, 0.3333, 0.3494], ["H", 0.3333, 1.0, 0.3284], ["H", 0.1667, 0.1667, 0.3284], ["H", 0.3333, 0.5, 0.3284], ["H", 0.5, 0.8333, 0.3284], ["H", 0.6667, 0.6667, 0.3284], ["H", 0.6667, 0.1667, 0.3284], ["H", 0.8333, 0.5, 0.3284], ["H", 0.0, 0.8333, 0.3284], ["H", 1.0, 0.3333, 0.3284], ["Ga", 0.012, 0.5037, 0.9996], ["Ga", 0.169, 0.8411, 0.9998], ["Ga", 0.999, 0.0005, 0.9973], ["Ga", 0.1656, 0.333, 0.0], ["Ga", 0.3367, 0.6711, 0.998], ["Ga", 0.3457, 0.1933, 0.0015], ["Ga", 0.5006, 0.4816, 0.9998], ["Ga", 0.6661, 0.8325, 0.0003], ["Ga", 0.5009, 0.0031, 0.9999], ["Ga", 0.67, 0.3326, 0.0109], ["Ga", 0.8275, 0.6562, 0.001], ["Ga", 0.8365, 0.1703, 0.9973], ["N", 0.1744, 0.6753, 0.0129], ["N", 0.3364, 0.0127, 0.0118], ["N", 0.1657, 0.1658, 0.0126], ["N", 0.3379, 0.502, 0.0111], ["N", 0.5, 0.8357, 0.0126], ["N", 0.509, 0.3365, 0.0192], ["N", 0.6609, 0.6604, 0.0128], ["N", 0.8341, 0.0024, 0.0119], ["N", 0.6702, 0.1646, 0.0134], ["N", 0.8412, 0.4987, 0.0144], ["N", 0.9955, 0.831, 0.0115], ["N", 0.001, 0.3333, 0.0133], ["Ga", 0.1684, 0.668, 0.053], ["Ga", 0.3339, 0.0019, 0.0528], ["Ga", 0.1655, 0.1659, 0.053], ["Ga", 0.334, 0.5008, 0.0525], ["Ga", 0.4995, 0.8327, 0.053], ["Ga", 0.499, 0.3338, 0.0573], ["Ga", 0.6653, 0.6656, 0.0531], ["Ga", 0.8342, 0.0008, 0.0524], ["Ga", 0.6675, 0.1633, 0.0544], ["Ga", 0.8373, 0.5027, 0.0548], ["Ga", 0.9998, 0.8341, 0.0526], ["Ga", 0.9998, 0.3329, 0.0531], ["N", 0.0, 0.5, 0.0664], ["N", 0.1667, 0.8333, 0.0664], ["N", 0.0, 0.0, 0.0664], ["N", 0.1667, 0.3333, 0.0664], ["N", 0.3333, 0.6667, 0.0664], ["N", 0.3333, 0.1667, 0.0664], ["N", 0.5, 0.5, 0.0664], ["N", 0.6667, 0.8333, 0.0664], ["N", 0.5, 0.0, 0.0664], ["N", 0.6667, 0.3333, 0.0664], ["N", 0.8333, 0.6667, 0.0664], ["N", 0.8333, 0.1667, 0.0664], ["Ga", 0.0, 0.5, 0.1066], ["Ga", 0.1667, 0.8333, 0.1066], ["Ga", 0.0, 0.0, 0.1066], ["Ga", 0.1667, 0.3333, 0.1066], ["Ga", 0.3333, 0.6667, 0.1066], ["Ga", 0.3333, 0.1667, 0.1066], ["Ga", 0.5, 0.5, 0.1066], ["Ga", 0.6667, 0.8333, 0.1066], ["Ga", 0.5, 0.0, 0.1066], ["Ga", 0.6667, 0.3333, 0.1066], ["Ga", 0.8333, 0.6667, 0.1066], ["Ga", 0.8333, 0.1667, 0.1066], ["N", 0.1667, 0.6667, 0.1197], ["N", 0.3333, 1.0, 0.1197], ["N", 0.1667, 0.1667, 0.1197], ["N", 0.3333, 0.5, 0.1197], ["N", 0.5, 0.8333, 0.1197], ["N", 0.5, 0.3333, 0.1197], ["N", 0.6667, 0.6667, 0.1197], ["N", 0.8333, 1.0, 0.1197], ["N", 0.6667, 0.1667, 0.1197], ["N", 0.8333, 0.5, 0.1197], ["N", 0.0, 0.8333, 0.1197], ["N", 1.0, 0.3333, 0.1197], ["Ga", 0.1667, 0.6667, 0.1598], ["Ga", 0.3333, 1.0, 0.1598], ["Ga", 0.1667, 0.1667, 0.1598], ["Ga", 0.3333, 0.5, 0.1598], ["Ga", 0.5, 0.8333, 0.1598], ["Ga", 0.5, 0.3333, 0.1598], ["Ga", 0.6667, 0.6667, 0.1598], ["Ga", 0.8333, 1.0, 0.1598], ["Ga", 0.6667, 0.1667, 0.1598], ["Ga", 0.8333, 0.5, 0.1598], ["Ga", 0.0, 0.8333, 0.1598], ["Ga", 1.0, 0.3333, 0.1598], ["N", 0.0, 0.5, 0.173], ["N", 0.1667, 0.8333, 0.173], ["N", 0.0, 0.0, 0.173], ["N", 0.1667, 0.3333, 0.173], ["N", 0.3333, 0.6667, 0.173], ["N", 0.3333, 0.1667, 0.173], ["N", 0.5, 0.5, 0.173], ["N", 0.6667, 0.8333, 0.173], ["N", 0.5, 0.0, 0.173], ["N", 0.6667, 0.3333, 0.173], ["N", 0.8333, 0.6667, 0.173], ["N", 0.8333, 0.1667, 0.173], ["Ga", 0.0, 0.5, 0.2131], ["Ga", 0.1667, 0.8333, 0.2131], ["Ga", 0.0, 0.0, 0.2131], ["Ga", 0.1667, 0.3333, 0.2131], ["Ga", 0.3333, 0.6667, 0.2131], ["Ga", 0.3333, 0.1667, 0.2131], ["Ga", 0.5, 0.5, 0.2131], ["Ga", 0.6667, 0.8333, 0.2131], ["Ga", 0.5, 0.0, 0.2131], ["Ga", 0.6667, 0.3333, 0.2131], ["Ga", 0.8333, 0.6667, 0.2131], ["Ga", 0.8333, 0.1667, 0.2131], ["N", 0.1667, 0.6667, 0.2263], ["N", 0.3333, 1.0, 0.2263], ["N", 0.1667, 0.1667, 0.2263], ["N", 0.3333, 0.5, 0.2263], ["N", 0.5, 0.8333, 0.2263], ["N", 0.5, 0.3333, 0.2263], ["N", 0.6667, 0.6667, 0.2263], ["N", 0.8333, 1.0, 0.2263], ["N", 0.6667, 0.1667, 0.2263], ["N", 0.8333, 0.5, 0.2263], ["N", 0.0, 0.8333, 0.2263], ["N", 1.0, 0.3333, 0.2263], ["H", 0.3333, 1.0, 0.2472], ["H", 0.1667, 0.1667, 0.2472], ["H", 0.3333, 0.5, 0.2472], ["H", 0.5, 0.8333, 0.2472], ["H", 0.6667, 0.6667, 0.2472], ["H", 0.6667, 0.1667, 0.2472], ["H", 0.8333, 0.5, 0.2472], ["H", 0.0, 0.8333, 0.2472], ["H", 1.0, 0.3333, 0.2472], ["Zr", 0.7194, 0.1777, 0.7605], ["La", 0.5021, 0.386, 0.7585], ["La", 0.0774, 0.8946, 0.8943], ["O", 0.7741, 0.5951, 0.9651], ["La", 0.4039, 0.2306, 0.8757], ["O", 0.7503, 0.1623, 0.6769], ["O", 0.7371, 0.5252, 0.7207], ["O", 0.3075, 0.8276, 0.9082], ["N", 0.1256, 0.5948, 0.8614], ["La", 0.3761, 0.49, 0.9415], ["N", 0.1824, 0.2985, 0.7301], ["O", 0.0667, 0.0534, 0.8078], ["N", 0.2204, 0.3018, 0.6146], ["O", 0.7813, 0.0361, 0.7546], ["La", 0.3473, 0.8184, 0.8623], ["La", 0.5319, 0.878, 0.9319], ["O", 0.1238, 0.6611, 0.7377], ["La", 0.7126, 0.1855, 0.6322], ["O", 0.8982, 0.7729, 0.763], ["N", 0.8186, 0.4265, 0.8453], ["O", 0.9333, 0.468, 0.6153], ["La", 0.051, 0.1143, 0.8493], ["O", 0.9095, 0.7224, 0.8633], ["La", 0.266, 0.656, 0.7737], ["Zr", 0.2361, 0.1818, 0.7044], ["O", 0.4794, 0.8067, 0.6736], ["O", 0.5075, 0.0201, 0.9622], ["O", 0.4704, 0.6072, 0.7746], ["O", 0.5719, 0.0927, 0.7254], ["La", 0.106, 0.2383, 0.7765], ["O", 0.3195, 0.877, 0.7908], ["La", 0.3171, 0.0715, 0.8089], ["O", 0.3302, 0.2842, 0.7907], ["O", 0.6368, 0.4198, 0.6598], ["O", 0.5166, 0.9694, 0.6165], ["Zr", 0.9975, 0.4375, 0.8207], ["La", 0.8995, 0.5421, 0.7556], ["N", 0.8858, 0.1463, 0.6169], ["O", 0.8664, 0.3705, 0.9015], ["N", 0.1827, 0.4487, 0.8047], ["O", 0.694, 0.75, 0.8237], ["La", 0.3735, 0.1106, 0.9438], ["La", 0.7791, 0.5803, 0.6315], ["N", 0.5191, 0.1748, 0.8416], ["La", 0.8097, 0.7735, 0.939], ["O", 0.8367, 0.1958, 0.9594], ["La", 0.4339, 0.5079, 0.8164], ["La", 0.5238, 0.725, 0.6349], ["O", 0.0065, 0.2939, 0.8545], ["O", 0.0315, 0.6086, 0.7986], ["O", 0.5838, 0.9302, 0.8798], ["Zr", 0.2053, 0.4589, 0.8682], ["La", 0.9421, 0.8362, 0.7156], ["O", 0.1847, 0.8623, 0.9615], ["La", 0.8744, 0.692, 0.8157], ["La", 0.8081, 0.409, 0.9442], ["N", 0.0235, 0.5201, 0.9616], ["La", 0.7069, 0.1964, 0.8729], ["N", 0.4289, 0.3272, 0.9682], ["La", 0.1369, 0.4487, 0.6339], ["La", 0.6358, 0.9379, 0.7058], ["O", 0.0775, 0.4556, 0.6777], ["La", 0.585, 0.5758, 0.6934], ["La", 0.6623, 0.3018, 0.6997], ["O", 0.3423, 0.6784, 0.958], ["O", 0.1835, 0.0134, 0.7275], ["Zr", 0.9393, 0.5539, 0.8778], ["N", 0.1027, 0.9308, 0.6082], ["O", 0.4166, 0.8038, 0.733], ["O", 0.7391, 0.7205, 0.6574], ["N", 0.7159, 0.7855, 0.7202], ["N", 0.9805, 0.6679, 0.9165], ["La", 0.2509, 0.6775, 0.6957], ["O", 0.2778, 0.325, 0.8532], ["O", 0.2085, 0.4139, 0.9072], ["Zr", 0.6683, 0.3196, 0.812], ["O", 0.5476, 0.2018, 0.9074], ["O", 0.3076, 0.6516, 0.6132], ["O", 0.5918, 0.6791, 0.9132], ["O", 0.565, 0.5374, 0.6105], ["Zr", 0.4012, 0.3459, 0.6373], ["La", 0.7031, 0.8005, 0.7685], ["N", 0.839, 0.3266, 0.7332], ["N", 0.2797, 0.1612, 0.6602], ["O", 0.1672, 0.3304, 0.9622], ["O", 0.9828, 0.9968, 0.9588], ["O", 0.4018, 0.6343, 0.8575], ["N", 0.5387, 0.1925, 0.7766], ["O", 0.0148, 0.068, 0.6894], ["O", 0.45, 0.2954, 0.7138], ["O", 0.2005, 0.8221, 0.6735], ["O", 0.9046, 0.9645, 0.8908], ["La", 0.3079, 0.9734, 0.6398], ["O", 0.6607, 0.8251, 0.9625], ["La", 0.9782, 0.2665, 0.7055], ["La", 0.3591, 0.9728, 0.745], ["La", 0.6741, 0.7809, 0.87], ["N", 0.8365, 0.2978, 0.7949], ["N", 0.4965, 0.2295, 0.6093], ["O", 0.2323, 0.125, 0.9101], ["Zr", 0.1484, 0.6933, 0.9398], ["La", 0.0074, 0.1907, 0.933], ["La", 0.0438, 0.0754, 0.6397], ["N", 0.6748, 0.4948, 0.7955], ["O", 0.2196, 0.007, 0.8563], ["N", 0.3972, 0.5081, 0.6588]]}, "structure_after_r2scan": {"lattice_angstrom": [[9.567, 5.524, 0.0], [-9.567, 5.524, 0.0], [0.0, 0.0, 48.744]], "sites_fractional": [["Ga", 0.984, 0.4924, 0.5785], ["Ga", 0.1577, 0.8423, 0.5776], ["Ga", 0.0195, 0.9898, 0.5761], ["Ga", 0.1774, 0.3248, 0.5778], ["Ga", 0.3193, 0.6603, 0.5755], ["Ga", 0.3495, 0.1734, 0.5792], ["Ga", 0.5022, 0.5043, 0.5751], ["Ga", 0.6712, 0.839, 0.5676], ["Ga", 0.5008, 0.9964, 0.5788], ["Ga", 0.6344, 0.3162, 0.5776], ["Ga", 0.8304, 0.6618, 0.5648], ["Ga", 0.8535, 0.1658, 0.5798], ["N", 0.1534, 0.6671, 0.5644], ["N", 0.3364, 0.9977, 0.5638], ["N", 0.1749, 0.1608, 0.5623], ["N", 0.3338, 0.5016, 0.5626], ["N", 0.497, 0.8285, 0.563], ["N", 0.495, 0.3413, 0.5595], ["N", 0.6669, 0.6702, 0.5602], ["N", 0.8466, 0.9987, 0.5631], ["N", 0.6725, 0.1644, 0.5654], ["N", 0.8164, 0.4868, 0.5631], ["N", 0.9956, 0.8242, 0.5583], ["N", 0.0096, 0.3373, 0.5643], ["Ga", 0.1634, 0.6672, 0.5238], ["Ga", 0.3341, 0.0008, 0.5238], ["Ga", 0.1696, 0.1674, 0.523], ["Ga", 0.3325, 0.4991, 0.523], ["Ga", 0.4966, 0.8332, 0.5222], ["Ga", 0.4989, 0.3333, 0.5214], ["Ga", 0.664, 0.6652, 0.52], ["Ga", 0.8383, 0.0035, 0.5223], ["Ga", 0.6679, 0.1661, 0.5245], ["Ga", 0.8312, 0.494, 0.522], ["Ga", 0.0024, 0.8354, 0.5198], ["Ga", 0.0024, 0.334, 0.5241], ["N", 0.0, 0.5, 0.5092], ["N", 0.1667, 0.8333, 0.5092], ["N", 0.0, 0.0, 0.5092], ["N", 0.1667, 0.3333, 0.5092], ["N", 0.3333, 0.6667, 0.5092], ["N", 0.3333, 0.1667, 0.5092], ["N", 0.5, 0.5, 0.5092], ["N", 0.6667, 0.8333, 0.5092], ["N", 0.5, 0.0, 0.5092], ["N", 0.6667, 0.3333, 0.5092], ["N", 0.8333, 0.6667, 0.5092], ["N", 0.8333, 0.1667, 0.5092], ["Ga", 0.0, 0.5, 0.469], ["Ga", 0.1667, 0.8333, 0.469], ["Ga", 0.0, 0.0, 0.469], ["Ga", 0.1667, 0.3333, 0.469], ["Ga", 0.3333, 0.6667, 0.469], ["Ga", 0.3333, 0.1667, 0.469], ["Ga", 0.5, 0.5, 0.469], ["Ga", 0.6667, 0.8333, 0.469], ["Ga", 0.5, 0.0, 0.469], ["Ga", 0.6667, 0.3333, 0.469], ["Ga", 0.8333, 0.6667, 0.469], ["Ga", 0.8333, 0.1667, 0.469], ["N", 0.1667, 0.6667, 0.4559], ["N", 0.3333, 1.0, 0.4559], ["N", 0.1667, 0.1667, 0.4559], ["N", 0.3333, 0.5, 0.4559], ["N", 0.5, 0.8333, 0.4559], ["N", 0.5, 0.3333, 0.4559], ["N", 0.6667, 0.6667, 0.4559], ["N", 0.8333, 1.0, 0.4559], ["N", 0.6667, 0.1667, 0.4559], ["N", 0.8333, 0.5, 0.4559], ["N", 0.0, 0.8333, 0.4559], ["N", 1.0, 0.3333, 0.4559], ["Ga", 0.1667, 0.6667, 0.4158], ["Ga", 0.3333, 1.0, 0.4158], ["Ga", 0.1667, 0.1667, 0.4158], ["Ga", 0.3333, 0.5, 0.4158], ["Ga", 0.5, 0.8333, 0.4158], ["Ga", 0.5, 0.3333, 0.4158], ["Ga", 0.6667, 0.6667, 0.4158], ["Ga", 0.8333, 1.0, 0.4158], ["Ga", 0.6667, 0.1667, 0.4158], ["Ga", 0.8333, 0.5, 0.4158], ["Ga", 0.0, 0.8333, 0.4158], ["Ga", 1.0, 0.3333, 0.4158], ["N", 0.0, 0.5, 0.4026], ["N", 0.1667, 0.8333, 0.4026], ["N", 0.0, 0.0, 0.4026], ["N", 0.1667, 0.3333, 0.4026], ["N", 0.3333, 0.6667, 0.4026], ["N", 0.3333, 0.1667, 0.4026], ["N", 0.5, 0.5, 0.4026], ["N", 0.6667, 0.8333, 0.4026], ["N", 0.5, 0.0, 0.4026], ["N", 0.6667, 0.3333, 0.4026], ["N", 0.8333, 0.6667, 0.4026], ["N", 0.8333, 0.1667, 0.4026], ["Ga", 0.0, 0.5, 0.3625], ["Ga", 0.1667, 0.8333, 0.3625], ["Ga", 0.0, 0.0, 0.3625], ["Ga", 0.1667, 0.3333, 0.3625], ["Ga", 0.3333, 0.6667, 0.3625], ["Ga", 0.3333, 0.1667, 0.3625], ["Ga", 0.5, 0.5, 0.3625], ["Ga", 0.6667, 0.8333, 0.3625], ["Ga", 0.5, 0.0, 0.3625], ["Ga", 0.6667, 0.3333, 0.3625], ["Ga", 0.8333, 0.6667, 0.3625], ["Ga", 0.8333, 0.1667, 0.3625], ["N", 0.1667, 0.6667, 0.3494], ["N", 0.3333, 1.0, 0.3494], ["N", 0.1667, 0.1667, 0.3494], ["N", 0.3333, 0.5, 0.3494], ["N", 0.5, 0.8333, 0.3494], ["N", 0.5, 0.3333, 0.3494], ["N", 0.6667, 0.6667, 0.3494], ["N", 0.8333, 1.0, 0.3494], ["N", 0.6667, 0.1667, 0.3494], ["N", 0.8333, 0.5, 0.3494], ["N", 0.0, 0.8333, 0.3494], ["N", 1.0, 0.3333, 0.3494], ["H", 0.3333, 1.0, 0.3284], ["H", 0.1667, 0.1667, 0.3284], ["H", 0.3333, 0.5, 0.3284], ["H", 0.5, 0.8333, 0.3284], ["H", 0.6667, 0.6667, 0.3284], ["H", 0.6667, 0.1667, 0.3284], ["H", 0.8333, 0.5, 0.3284], ["H", 0.0, 0.8333, 0.3284], ["H", 1.0, 0.3333, 0.3284], ["Ga", 0.0094, 0.5045, 0.9991], ["Ga", 0.1671, 0.8407, 1.0], ["Ga", 0.9959, 0.9989, 0.9972], ["Ga", 0.1631, 0.3322, 0.9999], ["Ga", 0.3341, 0.6705, 0.9976], ["Ga", 0.3439, 0.1939, 0.0012], ["Ga", 0.4992, 0.482, 0.9986], ["Ga", 0.6637, 0.8345, 0.0003], ["Ga", 0.4985, 0.0044, 0.9996], ["Ga", 0.6671, 0.333, 0.0102], ["Ga", 0.8242, 0.6564, 0.001], ["Ga", 0.8346, 0.1709, 0.9969], ["N", 0.1726, 0.6751, 0.013], ["N", 0.3343, 0.013, 0.0121], ["N", 0.1632, 0.1649, 0.0127], ["N", 0.3357, 0.5016, 0.0111], ["N", 0.497, 0.8365, 0.0126], ["N", 0.5073, 0.3377, 0.019], ["N", 0.6586, 0.6623, 0.0128], ["N", 0.8328, 0.0036, 0.0121], ["N", 0.6683, 0.1655, 0.0134], ["N", 0.8384, 0.499, 0.0144], ["N", 0.9932, 0.8302, 0.0118], ["N", 0.9992, 0.3341, 0.0132], ["Ga", 0.1683, 0.668, 0.0528], ["Ga", 0.3336, 0.0021, 0.0525], ["Ga", 0.1651, 0.1658, 0.0528], ["Ga", 0.3339, 0.5009, 0.052], ["Ga", 0.4988, 0.8328, 0.0527], ["Ga", 0.4989, 0.334, 0.057], ["Ga", 0.6645, 0.6656, 0.0528], ["Ga", 0.834, 0.0011, 0.0522], ["Ga", 0.6674, 0.1634, 0.054], ["Ga", 0.8369, 0.5025, 0.0545], ["Ga", 0.9993, 0.8338, 0.0525], ["Ga", 0.9996, 0.3331, 0.0527], ["N", 0.0, 0.5, 0.0664], ["N", 0.1667, 0.8333, 0.0664], ["N", 0.0, 0.0, 0.0664], ["N", 0.1667, 0.3333, 0.0664], ["N", 0.3333, 0.6667, 0.0664], ["N", 0.3333, 0.1667, 0.0664], ["N", 0.5, 0.5, 0.0664], ["N", 0.6667, 0.8333, 0.0664], ["N", 0.5, 0.0, 0.0664], ["N", 0.6667, 0.3333, 0.0664], ["N", 0.8333, 0.6667, 0.0664], ["N", 0.8333, 0.1667, 0.0664], ["Ga", 0.0, 0.5, 0.1066], ["Ga", 0.1667, 0.8333, 0.1066], ["Ga", 0.0, 0.0, 0.1066], ["Ga", 0.1667, 0.3333, 0.1066], ["Ga", 0.3333, 0.6667, 0.1066], ["Ga", 0.3333, 0.1667, 0.1066], ["Ga", 0.5, 0.5, 0.1066], ["Ga", 0.6667, 0.8333, 0.1066], ["Ga", 0.5, 0.0, 0.1066], ["Ga", 0.6667, 0.3333, 0.1066], ["Ga", 0.8333, 0.6667, 0.1066], ["Ga", 0.8333, 0.1667, 0.1066], ["N", 0.1667, 0.6667, 0.1197], ["N", 0.3333, 1.0, 0.1197], ["N", 0.1667, 0.1667, 0.1197], ["N", 0.3333, 0.5, 0.1197], ["N", 0.5, 0.8333, 0.1197], ["N", 0.5, 0.3333, 0.1197], ["N", 0.6667, 0.6667, 0.1197], ["N", 0.8333, 1.0, 0.1197], ["N", 0.6667, 0.1667, 0.1197], ["N", 0.8333, 0.5, 0.1197], ["N", 0.0, 0.8333, 0.1197], ["N", 1.0, 0.3333, 0.1197], ["Ga", 0.1667, 0.6667, 0.1598], ["Ga", 0.3333, 1.0, 0.1598], ["Ga", 0.1667, 0.1667, 0.1598], ["Ga", 0.3333, 0.5, 0.1598], ["Ga", 0.5, 0.8333, 0.1598], ["Ga", 0.5, 0.3333, 0.1598], ["Ga", 0.6667, 0.6667, 0.1598], ["Ga", 0.8333, 1.0, 0.1598], ["Ga", 0.6667, 0.1667, 0.1598], ["Ga", 0.8333, 0.5, 0.1598], ["Ga", 0.0, 0.8333, 0.1598], ["Ga", 1.0, 0.3333, 0.1598], ["N", 0.0, 0.5, 0.173], ["N", 0.1667, 0.8333, 0.173], ["N", 0.0, 0.0, 0.173], ["N", 0.1667, 0.3333, 0.173], ["N", 0.3333, 0.6667, 0.173], ["N", 0.3333, 0.1667, 0.173], ["N", 0.5, 0.5, 0.173], ["N", 0.6667, 0.8333, 0.173], ["N", 0.5, 0.0, 0.173], ["N", 0.6667, 0.3333, 0.173], ["N", 0.8333, 0.6667, 0.173], ["N", 0.8333, 0.1667, 0.173], ["Ga", 0.0, 0.5, 0.2131], ["Ga", 0.1667, 0.8333, 0.2131], ["Ga", 0.0, 0.0, 0.2131], ["Ga", 0.1667, 0.3333, 0.2131], ["Ga", 0.3333, 0.6667, 0.2131], ["Ga", 0.3333, 0.1667, 0.2131], ["Ga", 0.5, 0.5, 0.2131], ["Ga", 0.6667, 0.8333, 0.2131], ["Ga", 0.5, 0.0, 0.2131], ["Ga", 0.6667, 0.3333, 0.2131], ["Ga", 0.8333, 0.6667, 0.2131], ["Ga", 0.8333, 0.1667, 0.2131], ["N", 0.1667, 0.6667, 0.2263], ["N", 0.3333, 1.0, 0.2263], ["N", 0.1667, 0.1667, 0.2263], ["N", 0.3333, 0.5, 0.2263], ["N", 0.5, 0.8333, 0.2263], ["N", 0.5, 0.3333, 0.2263], ["N", 0.6667, 0.6667, 0.2263], ["N", 0.8333, 1.0, 0.2263], ["N", 0.6667, 0.1667, 0.2263], ["N", 0.8333, 0.5, 0.2263], ["N", 0.0, 0.8333, 0.2263], ["N", 1.0, 0.3333, 0.2263], ["H", 0.3333, 1.0, 0.2472], ["H", 0.1667, 0.1667, 0.2472], ["H", 0.3333, 0.5, 0.2472], ["H", 0.5, 0.8333, 0.2472], ["H", 0.6667, 0.6667, 0.2472], ["H", 0.6667, 0.1667, 0.2472], ["H", 0.8333, 0.5, 0.2472], ["H", 0.0, 0.8333, 0.2472], ["H", 1.0, 0.3333, 0.2472], ["Zr", 0.6877, 0.1832, 0.7604], ["La", 0.4563, 0.3793, 0.7607], ["La", 0.0589, 0.9046, 0.8945], ["O", 0.7583, 0.5907, 0.9659], ["La", 0.379, 0.242, 0.8759], ["O", 0.7173, 0.1631, 0.6774], ["O", 0.7637, 0.5693, 0.7108], ["O", 0.2938, 0.8385, 0.9097], ["N", 0.1006, 0.6089, 0.8629], ["La", 0.3553, 0.4812, 0.9395], ["N", 0.1509, 0.2895, 0.7323], ["O", 0.0186, 0.0428, 0.8092], ["N", 0.2159, 0.3014, 0.6147], ["O", 0.7497, 0.0432, 0.7536], ["La", 0.3301, 0.8247, 0.8628], ["La", 0.5163, 0.8737, 0.932], ["O", 0.0985, 0.6814, 0.7386], ["La", 0.703, 0.1909, 0.6317], ["O", 0.8632, 0.7731, 0.7606], ["N", 0.7918, 0.4458, 0.8444], ["O", 0.9293, 0.4701, 0.6151], ["La", 0.0231, 0.1228, 0.8492], ["O", 0.8731, 0.7325, 0.8654], ["La", 0.2352, 0.6578, 0.775], ["Zr", 0.2165, 0.1877, 0.7038], ["O", 0.417, 0.8273, 0.6703], ["O", 0.5029, 0.0251, 0.9622], ["O", 0.438, 0.6136, 0.7753], ["O", 0.5373, 0.0999, 0.726], ["La", 0.0717, 0.2372, 0.7777], ["O", 0.2969, 0.8768, 0.7935], ["La", 0.2916, 0.0718, 0.8105], ["O", 0.2905, 0.2795, 0.7933], ["O", 0.6121, 0.4231, 0.659], ["O", 0.5115, 0.9695, 0.6161], ["Zr", 0.9642, 0.4417, 0.8204], ["La", 0.8721, 0.5564, 0.7543], ["N", 0.8793, 0.1508, 0.6176], ["O", 0.8329, 0.3807, 0.9006], ["N", 0.1526, 0.4558, 0.8066], ["O", 0.6523, 0.7387, 0.8259], ["La", 0.3622, 0.1083, 0.9426], ["La", 0.775, 0.5967, 0.6351], ["N", 0.4951, 0.1839, 0.8426], ["La", 0.793, 0.7681, 0.9388], ["O", 0.8317, 0.1962, 0.9594], ["La", 0.409, 0.5186, 0.8174], ["La", 0.5034, 0.7315, 0.6366], ["O", 0.972, 0.3007, 0.8554], ["O", 0.9975, 0.6102, 0.7979], ["O", 0.5699, 0.9397, 0.8807], ["Zr", 0.1724, 0.4644, 0.868], ["La", 0.906, 0.8287, 0.7113], ["O", 0.1796, 0.8628, 0.9622], ["La", 0.837, 0.6893, 0.8165], ["La", 0.7957, 0.4073, 0.9446], ["N", 0.0133, 0.5252, 0.9616], ["La", 0.6808, 0.2009, 0.8723], ["N", 0.4254, 0.3282, 0.9684], ["La", 0.1305, 0.4457, 0.6353], ["La", 0.5875, 0.937, 0.7049], ["O", 0.0571, 0.4495, 0.6791], ["La", 0.5571, 0.573, 0.6943], ["La", 0.6407, 0.3095, 0.6993], ["O", 0.3348, 0.6748, 0.9584], ["O", 0.1658, 0.0164, 0.7246], ["Zr", 0.9103, 0.5642, 0.8778], ["N", 0.1021, 0.9328, 0.6078], ["O", 0.3841, 0.8057, 0.7323], ["O", 0.7274, 0.7365, 0.6583], ["N", 0.6784, 0.7895, 0.7184], ["N", 0.9629, 0.6767, 0.9175], ["La", 0.199, 0.6801, 0.696], ["O", 0.2474, 0.3322, 0.8539], ["O", 0.1802, 0.416, 0.907], ["Zr", 0.6369, 0.3229, 0.8118], ["O", 0.5213, 0.2026, 0.9067], ["O", 0.2953, 0.6495, 0.6128], ["O", 0.5719, 0.6772, 0.9139], ["O", 0.5614, 0.5494, 0.611], ["Zr", 0.3982, 0.3481, 0.6379], ["La", 0.674, 0.805, 0.7661], ["N", 0.8069, 0.3336, 0.7336], ["N", 0.2794, 0.1643, 0.6611], ["O", 0.1573, 0.3243, 0.9625], ["O", 0.9742, 0.9887, 0.9592], ["O", 0.3741, 0.638, 0.859], ["N", 0.5021, 0.1938, 0.778], ["O", 0.0087, 0.0925, 0.6865], ["O", 0.4347, 0.3225, 0.7139], ["O", 0.1276, 0.8083, 0.672], ["O", 0.8884, 0.9773, 0.8946], ["La", 0.293, 0.961, 0.6434], ["O", 0.6549, 0.832, 0.9629], ["La", 0.9491, 0.2603, 0.7067], ["La", 0.325, 0.97, 0.7464], ["La", 0.6573, 0.7869, 0.8709], ["N", 0.8016, 0.2946, 0.7963], ["N", 0.4949, 0.2357, 0.6092], ["O", 0.2127, 0.1371, 0.9122], ["Zr", 0.1314, 0.6962, 0.9387], ["La", 0.9981, 0.181, 0.9318], ["La", 0.0389, 0.0773, 0.6391], ["N", 0.6402, 0.4967, 0.7952], ["O", 0.1961, 0.0221, 0.8575], ["N", 0.3817, 0.5108, 0.6585]]}, "definitions": "The barrier for holes is the channel's valence edge less the insulator's, and that for electrons is the insulator's conduction edge less the channel's. By our own rule, the glass's valence edge passes over one filled level for every 20 anions, which in oxides usually puts it 0.2 to 0.7 eV under the highest, and with nitrogen can put it further. Its conduction edge passes over up to as many empty levels that are spread over fewer than ten atoms.", "run_times": ["r²SCAN and HSE06 on the channel's crystal (4 atoms): 11 s on 16 vCPUs (Intel Xeon).", "melt, quench and vibrations of the glass with PET-MAD, 6 runs (96 atoms): 1,643 to 3,954 s each on 4 vCPUs (AMD EPYC).", "r²SCAN relaxation of the glass in the DFT code, 6 runs (96 atoms): 347 to 2,919 s each on 16 vCPUs (AMD EPYC, Intel Xeon).", "levels of the glass in the DFT code, once with HSE06 and twice with dielectric-dependent PBE0, 6 runs (96 atoms): 234 to 746 s each on 16 vCPUs (AMD EPYC, Intel Xeon).", "melt and quench of the insulator on the channel with PET-MAD, 10 runs (274 atoms): 564 to 1,805 s each on 16 vCPUs (AMD EPYC, Intel Xeon).", "r²SCAN relaxation of the stack in the DFT code, 10 runs (364 atoms): 614 to 1,422 s each on 16 vCPUs (AMD EPYC, Intel Xeon)."]}